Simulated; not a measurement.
{"formula": "C14H12CdN8S2", "space_group": "C2/c", "property": "effective masses", "method": {"name": "r²SCAN+rVV10 without spin–orbit coupling or phonons, as the bare bands' conductivity masses, averaged over each edge's carriers at 300 K", "program": "The DFT code and BoltzTraP2 26.3.1"}, "notes": ["A carrier's mass is the harmonic mean over directions.", "The distance to the next band is the least at one k-point, among the states within 0.1 eV of the edge.", "A density-of-states mass gives the effective density of states at 300 K, and can lie under the conductivity mass where a band isn't parabolic.", "Values are capped at 50 mₑ. A heavier mass is only rough, and the interpolation's noise can make it far too light.", "Coordinates of k are in the reciprocal axes of the conventional cell.", "The remaining notes are on the crystal's structure and ground state.", "The gap in r²SCAN+rVV10 is typically 20 to 30% too narrow, by our tests."], "caution": "Some of these results are doubtful; see the notes after them.", "structure": {"cell": {"a": 22.763, "b": 9.364, "c": 7.83, "beta": 98.79}, "sites": [["Cd", "4c", 0.25, 0.25, 0], ["C", "8f", 0.0216, 0.1362, 0.4726], ["C", "8f", 0.0313, 0.12, 0.9606], ["C", "8f", 0.0463, 0.2829, 0.4515], ["C", "8f", 0.0527, 0.0154, 0.4329], ["C", "8f", 0.1371, 0.4389, 0.804], ["C", "8f", 0.1369, 0.2404, 0.6755], ["C", "8f", 0.2144, 0.0797, 0.3493], ["N", "8f", 0.0906, 0.4472, 0.6811], ["N", "8f", 0.0912, 0.3191, 0.6003], ["N", "8f", 0.1668, 0.3134, 0.8059], ["N", "8f", 0.2406, 0.0138, 0.9263], ["H", "8f", 0.0121, 0.3651, 0.4459], ["H", "8f", 0.0557, 0.2139, 0.9304], ["H", "8f", 0.0673, 0.2895, 0.3352], ["H", "8f", 0.0934, 0.0276, 0.3779], ["H", "8f", 0.1511, 0.4755, 0.3931], ["H", "8f", 0.1473, 0.1342, 0.6356], ["S", "8f", 0.1774, 0.2103, 0.2451]], "relaxed_in": "r²SCAN+rVV10", "starting_structure": "a measured one from the Crystallography Open Database"}, "values": {"electron_mass_mₑ": 6.1, "electron_masses_by_direction_mₑ": {"along c": 2.1, "normal to the bc plane": "over 50", "along b": "over 50"}, "electron_density_of_states_mass_mₑ": 7.8, "effective_density_of_conduction_states_at_300_K_per_cm3": 5.4e+20, "conduction_bottom_at": "zone-boundary point k = (0.5, 0.5, 0)", "distance_to_the_next_conduction_band_eV": 0.04, "hole_mass_mₑ": 12, "hole_masses_by_direction_mₑ": {"at 2° from the normal to the ab plane": 6.8, "along b": 15, "at 2° from a": 26}, "hole_density_of_states_mass_mₑ": 11, "effective_density_of_valence_states_at_300_K_per_cm3": 8.8e+20, "valence_top_at": "near k = (0.67, 0, −0.4)", "distance_to_the_next_valence_band_eV": 0.0}, "ground_state": {"method": "r²SCAN+rVV10", "program": "dft", "energy_above_hull_meV_per_atom": 236, "magnetic_order": "none"}, "notes_on_the_results": {"notes": ["Electrons, whose edge lies at the zone-boundary point k = (0.5, 0.5, 0): 2.07 mₑ along c, 250 normal to the bc plane and 280 along b, with a harmonic mean of 6.11. Their density-of-states mass, with all bands and valleys, is 7.77 mₑ. At the edge's own wavevector, the next band lies 0.20 eV higher. Among the states within 0.1 eV of the edge, that vertical distance falls to about 0.04 eV."], "on_the_method": {"known_error": "We have no test on bands as narrow as its electrons' and holes', whose masses depend strongly on the functional, and whose real carriers often hop as small polarons."}}, "run_times": {"this_property": ["r²SCAN+rVV10 single point with band energies, 6 runs (74 atoms, 15 k-points): from 10 s (bands at 2 k-points) to 2.5 min (bands at 320 k-points) on 16 vCPUs (Intel Xeon), summing to 6.0 min.", "BoltzTraP2, band interpolation and Boltzmann transport (74 atoms, 11 bands, 219 irreducible k-points): 3 s on 4 vCPUs (AMD EPYC).", "Together these used 95 vCPU-minutes."]}}